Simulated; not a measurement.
{"formula": "Lu2O3", "space_group": "R-3c", "property": "Seebeck coefficient against doping and temperature", "of": {"carriers": "electrons"}, "method": {"name": "Boltzmann equation at a constant relaxation time, on r²SCAN's bands with spin–orbit coupling", "program": "The DFT code and BoltzTraP2 26.3.1", "known_error": "In our only tests with gaps over 1 eV in r²SCAN, on three oxides and TiCoSb, whose gaps reach 2.2 eV, it fell short of all 14 measured coefficients, typically by a third."}, "notes": ["BoltzTraP2 interpolated the bands from 88 k-points that symmetry leaves distinct, and misses further points near the edges by about 1 meV.", "Each mass is that of one parabolic band with as many electrons and the same conductivity or Seebeck coefficient.", "The values without an axis are for grains of all orientations side by side.", "While one sign of carrier conducts, the coefficient depends on how the relaxation time changes with energy, and not on its length. The second set of values has scattering in proportion to the density of states, which in doped crystals missed measurements by more, nearly always falling short, and sometimes had the wrong sign.", "The highest power factor is sought among the dopings of 10¹⁷ to 10²¹ per cm³ that give the coefficient the carriers' own sign, and leave the Fermi level within 0.5 eV of the gap.", "Doping only moves the Fermi level in the static crystal's bands, which is crude at 10²¹ per cm³. Phonon drag and polarons are left out, and whether the crystal can be so doped or so heated isn't calculated.", "The remaining notes are on the crystal's structure and ground state.", "The gap in r²SCAN is typically 20 to 30% too narrow, by our tests."], "caution": "Some of these results are doubtful; see the notes after them.", "structure": {"cell": {"a": 5.631, "c": 14.852}, "sites": [["Lu", "12c", 0, 0, 0.1426], ["O", "18e", 0.2946, 0, 0.25]], "relaxed_in": "r²SCAN", "starting_structure": "a calculated one from the Alexandria database"}, "values": {"net_doping_per_cm3": [1e+18, 1e+19, 1e+20, 1e+21], "seebeck_coefficient_microvolt_per_K": {"300 K": [-381, -192, -58, null], "600 K": [-471, -277, -109, null], "900 K": [-526, -330, -150, null]}, "seebeck_coefficient_with_scattering_by_density_of_states_microvolt_per_K": {"300 K": [-330, -149, -34, null], "600 K": [-420, -227, -69, null], "900 K": [-471, -276, -100, null]}, "seebeck_coefficient_by_axis_microvolt_per_K": {"a": {"300 K": [-380, -192, -58, null], "600 K": [-470, -275, -107, null], "900 K": [-523, -327, -146, null]}, "c": {"300 K": [-382, -193, -60, null], "600 K": [-474, -280, -113, null], "900 K": [-531, -335, -157, null]}}, "conductivity_over_relaxation_time_1e18_per_ohm_m_s": {"300 K": [0.066, 0.65, 6.0, null], "600 K": [0.063, 0.63, 5.9, null], "900 K": [0.06, 0.59, 5.6, null]}, "conductivity_over_relaxation_time_by_axis_1e18_per_ohm_m_s": {"a": {"300 K": [0.064, 0.64, 5.8, null], "600 K": [0.061, 0.6, 5.6, null], "900 K": [0.057, 0.57, 5.3, null]}, "c": {"300 K": [0.069, 0.69, 6.5, null], "600 K": [0.067, 0.67, 6.4, null], "900 K": [0.065, 0.65, 6.2, null]}}, "fermi_level_above_the_conduction_band_bottom_eV": {"300 K": [-0.05, 0.02, 0.18, null], "600 K": [-0.15, -0.03, 0.16, null], "900 K": [-0.28, -0.1, 0.14, null]}, "conductivity_mass_in_electron_masses": {"300 K": [0.43, 0.43, 0.47, null], "600 K": [0.45, 0.45, 0.48, null], "900 K": [0.47, 0.47, 0.5, null]}, "seebeck_mass_in_electron_masses": {"300 K": [0.41, 0.42, 0.43, null], "600 K": [0.42, 0.42, 0.43, null], "900 K": [0.43, 0.43, 0.44, null]}, "highest_power_factor_over_relaxation_time_1e10_W_per_m_K2_s": {"300 K": 2.6, "600 K": 7.2, "900 K": 13}, "doping_at_that_power_factor_per_cm3": {"300 K": 2e+19, "600 K": 6e+19, "900 K": 1e+20}, "seebeck_coefficient_at_that_power_factor_microvolt_per_K": {"300 K": -130, "600 K": -137, "900 K": -138}, "gap_of_these_bands_eV": 4.37}, "ground_state": {"method": "r²SCAN", "program": "dft", "energy_above_hull_meV_per_atom": 44, "magnetic_order": "none"}, "notes_on_the_results": {"notes": ["The bands have a gap of 4.37 eV, against a gap of 4.60 eV without spin–orbit coupling.", "Within 0.3 eV of their bottom, the conduction bands have minima at Γ (one valley).", "A null Seebeck coefficient at one doping is where the Fermi level would lie over 0.5 eV beyond the gap, which wasn't calculated.", "The remaining notes are on the crystal's structure and ground state.", "The crystal lies 44 meV per atom above another structure of this formula, a measured one (COD 1537844) in space group Ia-3."]}, "run_times": {"this_property": ["r²SCAN+SOC single point with band energies, 3 runs (10 atoms, 4×4×4 k-mesh): from 10 s (bands at 44 k-points) to 14 s (bands at 46 k-points) on 16 vCPUs (AMD EPYC), summing to 34 s.", "BoltzTraP2, band interpolation and Boltzmann transport (10 atoms, 19 bands, 88 irreducible k-points): 9 s on 4 vCPUs (Intel Xeon).", "BoltzTraP2, band interpolation and search for valleys (10 atoms, 19 bands, 88 irreducible k-points): 3 s on 4 vCPUs (Intel Xeon).", "Together these used 9.9 vCPU-minutes."]}}